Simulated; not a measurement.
{"formula": "Fe15O16", "space_group": "P1", "property": "band gap and magnetic moments under pressure", "method": {"name": "r²SCAN+U (U = 2.5 eV on Fe), from cells of slightly less and more volume with the shape and atoms relaxed, at 0 K", "program": "dft", "known_error": "In our tests of r²SCAN on nine mostly stiff crystals without moments, the gap's dE/d ln V was on average 1.0 eV from the measured one and its dE/dP 7 meV per GPa, though a soft crystal's error per GPa can be many times that, and those tests say nothing of a magnet's slopes."}, "notes": ["The remaining notes are on the crystal's structure and ground state.", "In our tests on oxides, the gap in r²SCAN with a U missed measured ones by 0.5 eV on average, and was about as often too wide as too narrow.", "r²SCAN+U can choose the wrong magnetic order, or give one to a crystal that really has none."], "caution": "The crystal's structure or ground state is in some doubt; see the notes after the results.", "values": {"gap_slope_with_pressure_meV_per_GPa": -15.4, "gap_slope_with_log_volume_eV": 2.33, "least_direct_gap_slope_with_log_volume_eV": 2.29, "log_moment_slope_with_log_volume": 0.11, "hydrostatic_bulk_modulus_GPa": 151}, "structure": {"cell": {"a": 6.204, "b": 6.201, "c": 8.584, "alpha": 89.84, "beta": 90.15, "gamma": 90.98}, "sites": [["Fe", "1a", 0, 0, 0], ["Fe", "1a", -0.0027, 0.4989, 0.0013], ["Fe", "1a", 0.0027, 0.4975, 0.4934], ["Fe", "1a", 0.0101, 0.995, 0.5019], ["Fe", "1a", 0.1758, 0.2637, 0.7639], ["Fe", "1a", 0.2615, 0.7566, 0.7471], ["Fe", "1a", 0.2622, 0.7615, 0.2438], ["Fe", "1a", 0.2614, 0.2477, 0.2522], ["Fe", "1a", 0.4936, 0.5834, 0.4867], ["Fe", "1a", 0.5067, 0.4952, 0.9919], ["Fe", "1a", 0.5118, 0.009, -0.0087], ["Fe", "1a", 0.533, 0.2203, 0.6229], ["Fe", "1a", 0.7463, 0.2439, 0.2535], ["Fe", "1a", 0.7552, 0.7571, 0.2426], ["Fe", "1a", 0.7636, 0.748, 0.7479], ["O", "1a", 0.0168, 0.0125, 0.2398], ["O", "1a", 0.0088, 0.5308, 0.7331], ["O", "1a", 0.0164, 0.99, 0.7603], ["O", "1a", 0.0205, 0.5073, 0.261], ["O", "1a", 0.2203, 0.7444, 0.4957], ["O", "1a", 0.2557, 0.7163, -0.0049], ["O", "1a", 0.2456, 0.2618, 0.518], ["O", "1a", 0.2565, 0.2484, 0.9862], ["O", "1a", 0.4964, 0.9917, 0.2256], ["O", "1a", 0.5083, 0.498, 0.7269], ["O", "1a", 0.4947, 0.4898, 0.2634], ["O", "1a", 0.5207, 0.9688, 0.7533], ["O", "1a", 0.7556, 0.7491, 0.0048], ["O", "1a", 0.7551, 0.2767, 0.0191], ["O", "1a", 0.7781, 0.7253, 0.4843], ["O", "1a", 0.7879, 0.2406, 0.4915]], "relaxed_in": "r²SCAN+U (U = 2.5 eV on Fe)", "starting_structure": "a calculated one from the Materials Project"}, "ground_state": {"method": "r²SCAN+U", "program": "dft", "energy_above_hull_meV_per_atom": 59, "band_gap_eV": 1.0, "magnetic_order": "ferrimagnetic"}, "notes_on_the_results": {"notes": ["With 2% less and more volume (steps of 0.02 in ln V), and the shape and atoms relaxed, in the same magnetic order, the pressure changes by +3.16 and −2.89 GPa, which is a bulk modulus of 151 GPa. Each 1% of volume changes a by 0.33%, b by 0.38% and c by 0.29%, and the angles too.", "The r²SCAN+U gap changes by −45 meV when squeezed and by +48 meV when stretched, so dE/d ln V is 2.33 eV and dE/dP is −15.4 meV per GPa.", "The least direct gap changes by −44 meV when squeezed and by +47 meV when stretched, so its dE/d ln V is 2.29 eV and its dE/dP is −15.1 meV per GPa.", "The integral of the spin density's size, which is 1.87 μB per atom, changes by −0.22% when squeezed and by +0.21% when stretched, so d ln m/d ln V is 0.11. The net moment doesn't change.", "The remaining notes are on the crystal's structure and ground state.", "Started from a learned potential's guess instead, DFT relaxes the crystal into another form, with space group P-1 and 10.46 Å³ per atom, which is 25 meV per atom lower, and which the energy above the hull doesn't count.", "The lowest calculated mixture of competing phases rests on the fitted energy of Fe, with which that metal's compounds are usually off by 0.1 eV for each of its atoms, and seldom by over 0.3. Alloys and other metal-rich compounds of Fe are left out in r²SCAN+U, and one of them might lower the mixture."]}, "run_times": {"this_property": ["r²SCAN+U relaxation in a fixed cell, 11 runs (31 atoms, 108 k-points, spin-polarised): from 6.3 min (4 steps) to 15 min (6 steps) on 16 vCPUs (AMD EPYC), summing to 2.0 h.", "r²SCAN+U single point with band energies, 3 runs (31 atoms, 108 k-points, spin-polarised): from 2.2 min to 3.3 min (both of those: bands at 69 k-points) on 16 vCPUs (AMD EPYC), summing to 8.2 min.", "Together these used 34 vCPU-hours."]}}